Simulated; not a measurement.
{"formula": "GeTe", "space_group": "R3m", "property": "surface energy and band edges", "of": {"face": "(1 2 -3 2)", "terminations": ["Te, with Ge at 0.09 Å beneath it as cut", "Ge, with Te at 0.09 Å beneath it as cut"]}, "method": {"name": "r²SCAN+rVV10 on a slab", "program": "dft"}, "notes": ["The cut breaks 14.6 Ge–Te (2.81 to 3.23 Å) bonds per nm², for the two new faces together.", "The slab's two sides differ, so its energy and stress are their means, and any pair of numbers is in the order of the terminations.", "The slab is bare and stoichiometric. A learned potential (PET-OMat) chose its cut.", "The values leave out spin–orbit coupling.", "The remaining notes are on the crystal's structure and ground state.", "A real form can lie above another if it is made at high pressure or temperature. DFT can also misrank two forms, as r²SCAN puts rutile above anatase, and hcp Co above bcc.", "Without spin–orbit coupling, a narrow gap in r²SCAN+rVV10 of a compound of Sb, Te, Hg or Tl can be too wide as well as too narrow."], "caution": "Some of these results are doubtful; see the notes after them.", "values": {"mean_surface_energy_J_per_m2": null, "ionisation_energy_eV": null, "electron_affinity_eV": null}, "structure": {"cell": {"a": 4.172, "c": 10.811}, "sites": [["Ge", "3a", 0, 0, 0], ["Te", "3a", 0, 0, 0.4677]], "relaxed_in": "r²SCAN+rVV10", "starting_structure": "a calculated one from the Materials Project", "slab": {"atoms": 32, "thickness_A": 21.2, "surface_cell": {"a": 6.02, "b": 7.32, "gamma": 68.7}}}, "ground_state": {"method": "r²SCAN+rVV10", "program": "dft", "energy_above_hull_meV_per_atom": 24, "magnetic_order": "none"}, "notes_on_the_results": {"notes": ["As cut, the slab has an electric field inside, from a polar cut or from charge that passes between its sides, and it wasn't relaxed. Another termination of this face needn't have one. Such a field tilts a slab's levels, and makes its energy depend on its thickness. So its figures are unreliable, and none is given as a value.", "The remaining notes are on the crystal's structure and ground state.", "The crystal lies 24 meV per atom above another structure of this formula, one from Alexandria in space group R-3m, whose strongest bonds, judged by their lengths, form layers."], "on_the_method": {"known_error": "None applies, since it gives no value."}}, "run_times": {"this_property": ["The learned potential PET-OMat, first guess at the structure, which DFT may not use (2 atoms): 10 s on 4 vCPUs (AMD EPYC).", "The learned potential PET-OMat, screening and relaxations of candidate slabs, 6 runs (at most 128 atoms): from 15 s (1 face) to 59 s (13 faces) on 16 vCPUs, summing to 3.1 min.", "r²SCAN+rVV10 single point, 12 runs (cell with vacuum): from 15 s (14 atoms, 49 k-points) to 5.2 min (44 atoms, 20 k-points) on 16 vCPUs (AMD EPYC), summing to 17 min.", "r²SCAN+rVV10 single point, 12 runs: from 7 s (2 atoms, 490 k-points) to 1.7 min (4 atoms, 1,976 k-points) on 4 vCPUs (AMD EPYC), summing to 7.0 min.", "r²SCAN+rVV10 relaxation in a fixed cell, 4 runs (cell with vacuum): from 2.1 min (16 atoms, 24 k-points, 5 steps) to 17 min (44 atoms, 12 k-points, 6 steps) on 16 vCPUs (AMD EPYC), summing to 31 min.", "r²SCAN+rVV10 single point with band energies, 2 runs (cell with vacuum): 2.6 min (22 atoms, 35 k-points, bands at 35 k-points) and 9.6 min (44 atoms, 20 k-points, bands at 20 k-points) on 16 vCPUs.", "r²SCAN+rVV10 single point with band energies (2 atoms, 7×7×7 k-mesh, bands at 1 k-point): 4 s on 4 vCPUs (AMD EPYC).", "HSE06 single point with band energies (2 atoms, 7×7×7 k-mesh, bands at 8 k-points): 58 s on 16 vCPUs (Intel Xeon).", "HSE06 single point, 2 runs (cell with vacuum): 3.3 min (16 atoms, 12 k-points) and 23 min (32 atoms, 6 k-points) on 16 vCPUs (AMD EPYC).", "Together these used 25 vCPU-hours.", "These runs were for 7 cuts of its faces together."]}}